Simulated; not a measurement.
{"material": "amorphous Si₅₁H₄₉ at 1.760 g/cm³", "nominal_atomic_percent": {"H": 49.0, "Si": 51.0}, "how_its_cells_were_made": "Learned potentials (NEPs) cooled 6 melts of about 151 atoms (starting temperature 2200 to 2300 K) at 4.8 to 330 K/ps, at the stated density. Of several coolings of each, the amorphous one of lowest energy was annealed by the learned potential PET-MAD. The amorphous ones were 6 from NEP89. VASP, in r²SCAN+rVV10 without spin, then relaxed each glass's atoms at 0 K. Springs hindered gas molecules from forming while it was hot. The density is an input. So fast a quench leaves far more dangling bonds than a real film has, and the composition may really crystallise or unmix.", "cell": "Number 2 of 6. One cell's values scatter about the glass's.", "atoms_in_the_cell": {"H": 74, "Si": 77}, "structure": {"method": "A learned potential's quench, last relaxed in r²SCAN+rVV10 by our DFT code.", "cubic_cell_side_angstrom": 12.828, "positions_angstrom": {"H": [[0.49, 1.21, 8.26], [12.42, 12.75, 1.05], [9.02, 11.29, 10.44], [0.79, 9.15, 1.79], [10.21, 4.56, 10.68], [4.42, 9.73, 7.27], [11.53, 3.2, 9.74], [7.03, 6.96, 7.56], [10.83, 5.1, 7.09], [4.58, 12.72, 3.53], [2.75, 4.66, 6.68], [12.82, 7.39, 10.68], [1.51, 12.18, 4.75], [11.63, 2.03, 12.15], [5.77, 0.42, 1.42], [8.83, 9.28, 9.45], [1.57, 9.16, 10.13], [11.25, 6.9, 12.06], [11.84, 10.71, 6.02], [4.23, 11.44, 1.53], [12.32, 3.86, 5.41], [10.48, 9.3, 7.99], [0.49, 7.88, 12.83], [1.0, 5.73, 12.03], [2.51, 10.18, 8.3], [2.17, 10.56, 0.64], [0.21, 5.64, 4.62], [2.32, 0.66, 10.65], [11.49, 5.12, 1.8], [3.03, 4.99, 12.18], [11.18, 1.1, 2.8], [12.26, 1.6, 4.58], [1.41, 6.52, 6.77], [10.03, 7.56, 10.57], [0.45, 1.8, 10.55], [3.2, 7.81, 5.83], [12.49, 3.14, 2.63], [9.49, 4.93, 2.78], [12.72, 9.07, 6.91], [0.21, 12.68, 11.84], [4.25, 9.62, 3.2], [10.15, 3.04, 8.16], [0.96, 0.58, 2.96], [10.15, 10.02, 11.77], [2.92, 7.44, 3.57], [11.12, 12.78, 5.17], [11.91, 4.57, 0.02], [11.32, 9.86, 3.81], [8.38, 0.41, 3.11], [2.04, 11.33, 11.06], [4.98, 1.87, 4.55], [7.06, 10.33, 10.51], [8.04, 11.43, 8.26], [0.15, 10.26, 11.96], [9.42, 12.5, 1.44], [9.91, 12.41, 11.94], [0.91, 1.7, 0.88], [6.84, 11.48, 1.21], [2.92, 12.66, 12.76], [2.62, 10.24, 2.95], [3.11, 10.46, 5.14], [2.83, 1.65, 3.46], [2.34, 5.9, 1.81], [7.81, 0.53, 12.67], [0.8, 9.89, 4.77], [0.54, 7.94, 4.07], [2.8, 2.38, 12.46], [11.89, 11.88, 3.28], [8.4, 8.94, 7.5], [2.35, 3.44, 1.75], [2.33, 7.26, 11.38], [5.38, 0.07, 12.12], [11.47, 10.89, 0.75], [11.5, 6.1, 9.17]], "Si": [[11.94, 9.13, 8.17], [0.1, 3.21, 10.21], [0.12, 12.35, 2.36], [0.56, 11.42, 11.13], [4.15, 2.34, 3.39], [0.38, 4.39, 12.18], [5.69, 10.68, 10.06], [7.31, 1.1, 9.69], [3.54, 11.35, 0.22], [6.3, 8.19, 5.16], [5.88, 8.58, 0.22], [9.94, 9.32, 4.06], [5.58, 1.89, 1.55], [7.82, 0.09, 4.45], [1.71, 2.89, 0.52], [1.71, 10.87, 5.42], [3.46, 1.01, 9.77], [7.1, 6.75, 3.44], [1.7, 11.28, 7.69], [5.61, 9.92, 3.72], [11.16, 2.53, 2.38], [7.07, 7.39, 11.43], [1.62, 6.17, 8.21], [10.44, 1.92, 7.22], [1.44, 10.45, 2.09], [4.13, 4.51, 11.31], [4.45, 7.27, 6.46], [9.26, 0.41, 0.16], [2.78, 8.37, 10.49], [9.35, 4.1, 11.8], [6.49, 1.54, 7.53], [5.38, 6.15, 10.26], [6.51, 4.88, 0.88], [9.63, 5.74, 6.47], [4.33, 9.64, 11.65], [6.61, 4.58, 4.1], [4.26, 4.55, 4.02], [8.83, 12.19, 9.28], [10.46, 2.41, 0.16], [9.03, 9.28, 1.89], [5.33, 3.57, 7.82], [1.26, 1.97, 7.21], [7.45, 9.62, 6.6], [5.44, 0.08, 10.61], [10.86, 12.71, 8.27], [5.58, 12.15, 4.48], [5.45, 6.8, 1.71], [9.35, 3.57, 3.35], [12.57, 7.14, 9.25], [8.31, 5.94, 12.81], [7.44, 3.14, 10.84], [10.66, 9.73, 0.31], [8.42, 3.96, 5.45], [5.59, 10.56, 7.7], [8.99, 6.99, 1.98], [8.74, 7.88, 9.91], [3.6, 3.28, 9.43], [8.33, 1.73, 6.11], [8.8, 10.96, 5.28], [7.3, 3.26, 2.32], [6.88, 10.08, 1.71], [2.98, 0.37, 7.56], [3.43, 6.33, 2.73], [3.79, 7.15, 8.77], [12.59, 11.29, 8.97], [6.83, 4.7, 9.19], [4.16, 4.91, 6.27], [11.3, 6.54, 2.19], [10.76, 11.73, 6.17], [8.21, 6.32, 8.23], [1.55, 3.86, 8.54], [5.1, 12.65, 6.73], [12.32, 6.89, 4.24], [5.65, 3.2, 12.4], [12.28, 2.43, 5.81], [10.62, 7.66, 5.62], [11.87, 7.74, 0.29]]}}, "density": {"method": "It's an input.", "g_per_cm3": 1.76}, "pressure": {"method": "The static pressure at that density, in r²SCAN+rVV10 by our DFT code.", "known_error": "It was within 1.5 GPa of VASP's in 19 films. It depends on the quench, and isn't a prediction of a deposited film's stress.", "gpa": 2.4}, "thermal_conductivity": {"method": "Calculated by the harmonic theory of Allen and Feldman, in r²SCAN+rVV10 without spin, by our plane-wave PAW DFT code. That relaxed the cell's atoms again at its volume, to 0.003 eV/Å, and found its force constants by perturbation theory, at 500 eV and the k-point (¼, ¼, ¼). They were interpolated to 4×4×4 wavevectors, with the long-ranged forces of the Born charges. A mode's diffusivity sums its couplings to the others by the heat flux, and we gave that sum's delta function a Gaussian's standard deviation of 1.1 meV, which is four spacings of the lower half of the modes. The modes have Bose–Einstein statistics, and the structure is frozen at every temperature. Anharmonicity, the long free paths of sound waves, any electrons' heat and a film's interfaces are left out.", "known_error": "It failed its check, and can read far too low. For 17 films of silicon nitride, silicon and carbon at room temperature, it gave a median 0.7 of the measured value, and 0.4 to 1.0 for eight in ten. It told them apart no better than one constant does. Hydrogenated silicon came out at a third of the measured value, and a bulk diamond-like carbon at under a tenth. Three carbon films read 0.8 to 1.5 at room temperature, and 0.4 to 0.9 at 100 K.", "at_300_k_w_per_m_k": 0.445, "along_x_y_and_z_at_300_k_w_per_m_k": [0.394, 0.467, 0.475], "by_temperature_w_per_m_k": {"100 K": 0.276, "150 K": 0.345, "200 K": 0.391, "250 K": 0.423, "300 K": 0.445, "400 K": 0.473, "500 K": 0.489, "600 K": 0.498}}, "dielectric_response": {"method": "Perturbation theory in r²SCAN+rVV10 by our DFT code, on a shifted 2×2×2 mesh, with the ions' part from the harmonic modes at Γ. One soft mode can dominate that part in a cell.", "known_error": "These weren't checked against measurements, and defect levels in a quenched cell's gap can inflate them. In 16 cells the electronic constant was a median 7% above that of a method in VASP, and the static one 11%.", "electronic_dielectric_constant": 7.43, "static_dielectric_constant": 9.7, "mean_born_charges_e": {"H": -0.51, "Si": 0.49}}, "run_times": ["r²SCAN+rVV10 relaxation, perturbation theory with a field and Allen–Feldman sums in our DFT code (151 atoms): 3,874 s on 16 vCPUs (AMD EPYC)."]}